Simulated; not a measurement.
{"film": "Ni2Si", "face": "δ-Ni₂Si(100)", "precursor": "Ni(iPr-amd)2", "co_reactants": ["SiH4"], "abbreviations": {"HiPr-amd": "N,N'-diisopropylacetamidine, C8H18N2", "iPr-amd": "N,N'-diisopropylacetamidinate, C8H17N2"}, "about": "A calculated cycle of thermal atomic layer deposition (ALD), in growth on one face of the film itself, so it says nothing of nucleation on another material. Its values are calculated, and use a measurement only where they say so. The precursor and the process may never have been tried, and volatility wasn't calculated. * marks an adsorbed species, (g) a gas and (s) a solid. Formulas show which atoms are joined, and no multiple bonds.", "caveat": "In rev-vdW-DF2's tests of this slab with Cl, CO and an adatom, a finer k-mesh than the energies' moved an energy of adsorption by up to 0.007 eV (0.5%), a wider cell (where the site was the same) by 0.009 eV (0.7%), and more held layers by 0.07 eV (5.0%), where the percentages are of those energies' mean size. The film is taken to be this form of the crystal, though it may grow in another, or be amorphous.", "series": ["Thermal ALD on δ-Ni₂Si(100) with SiH4, in which the metal's precursor changes", "Thermal ALD on δ-Ni₂Si(100) from Ni(iPr-amd)2, in which the co-reactant changes", "Thermal ALD from Ni(iPr-amd)2 and SiH4, in which the film or its face changes"], "conditions": "Ni(iPr-amd)2 at 10 Pa for 2 s, then SiH4 at 100 Pa for 10 s, each followed by 5 s in vacuum.", "method": {"slab": "The slab was cut from the crystal at rev-vdW-DF2's lattice (a = 5.016, b = 3.715, c = 7.040 Å), and is 6.9 Å thick, with its lowest 44% of atoms held and Ni outermost. In rev-vdW-DF2 it had the lowest surface energy, by only 1 to 3%, of 57 endings of 9 low-index faces that aren't polar, each in its smallest cell, at chemical potentials midway between those of the film's equilibria with its two neighbouring solids.", "dft": "Plane-wave PAW DFT in our DFT code. Each adsorbed fragment and each step was calculated alone on a slab about 11 to 14 Å wide. Learned potentials proposed poses and paths, and rev-vdW-DF2 gave the structures and the adsorbates' harmonic vibrations. r²SCAN+rVV10, optB88-vdW and RPBE are single points on those. optB88-vdW is close kin to rev-vdW-DF2, so their agreement shows little. RPBE has no dispersion, and can leave a molecule unbound on those structures, which acts as a false barrier to its landing, so its kinetics means little for bulky precursors.", "network": "The steps were listed by rule: the loss of each ligand, the scissions of small fragments, chosen transfers of H and of ligands, and the ways to volatile products. A step outside that list may be faster. A metal complex or silane that any of our cycles doses is taken only in the pose in which it lands, even where a step makes it on the face. Some have a form that is lower by 0.2 to about 2 eV, so such a step can be far too slow. A larger ligand breaks down only by the one or two routes that a rough search with the learned potential PET-MAD found easiest, and takes H in one order. That choice matters: for one Ru precursor, adding other cycles' carbon fragments cut the growth 7 to 600 times, and the precursor's own deposition thousands of times.", "rates": "Harmonic transition-state theory, on the adsorbates' own modes less a saddle's lowest, with those under 50 cm⁻¹ raised to that, and ideal gases with their full entropy. There's no tunnelling, and equivalent paths count once. Diffusion and a molecule's landing in its adsorbed state are assumed to have no barrier. An atom joins or leaves a solid, with no barrier, as a bare adatom. On a flat face a lone one usually lies well above the solid, so the last ligand may leave more easily at a real step or island. A metal atom can also do so with one of the face's O, as at a kink, and in a further run with one halogen. Either can give etching, which may or may not be real. Where DFT's layers of a compound film's own elements, or of Al or Zn, gather into islands, atoms also pass straight between those and the solids, which can speed etching as well as growth, though a step's values are a lone adatom's. Other atoms first have to leave theirs.", "simulation": "Our own mean-field rate equations, with 15 sites a nm² and nothing fitted to measurements, ran from the clean face for up to 100 cycles. Residues can go on building up for thousands, so even a growth that isn't marked as still changing may later fall, or stop. By-products never return, one with a metal, Si or B but no C or H leaves no faster than its vapour pressure in that functional allows (where it isn't also a reactant, and the calculated solids and 100 Pa of O2 can make it up; RPBE's is often many powers of ten above the others', and can give false etching), and the face keeps its structure. In a cycle, residues stay on top and block the face, and a solid that their chemical potentials favour is only noted. The precursor was also run by itself, on the steps that all its cycles on this face share, and once more with its metal's carbides, nitrides, oxides and phosphides free to grow and one atomic layer of the film within reach. Any carbon of its own can also become graphite, with no barrier, in a third such run, and in no other. In those three its own O, and its N except on a nitride, are crowded as its other fragments are. No other solid has a surface of its own, so the model can miss the growth of an oxide that ends a real window. The cycles ended sooner only where they repeated exactly, or were very slow to integrate. Any others are marked as still changing if their deposit varied by over 5% plus 0.005 atoms a nm² in the last 30, unless they swing. A swing's mean can depend on the time steps. The metal and each calculated compound of the film's two elements can grow, with no barrier to nucleation or to mixing, though a bare metal atom reaches a compound only through its pure solid, and one atomic layer of the earlier film can react in each cycle, or in the whole of a reactant's run by itself. Many windows rest on that depth. Si or B that nothing takes up stays adsorbed, so its dose limits itself by assumption. Bare foreign adatoms that are under 1e-20 a site name no solid, unless the face also holds islands of them, or bare carbon chains.", "crowding": "A fragment's binding weakens as in DFT's layers of it, or of one with the same two or more atoms other than H, and steeply beyond the densest, which a small cell can make too sharp for a large ligand. Any other, and NH3, is raised by the layer's spreading pressure times its van der Waals footprint, and if it's volatile by at most its binding. Any attraction in DFT's layers is left out, unless single atoms gather into islands. A gas with a calculated vapour pressure counts as volatile above 1e-4 Pa, a sharp switch that can itself start or stop the growth. Only this cycle's own layers lend their curves, so another cycle on this face may crowd the same fragment differently. A molecule that may lie on top of the layer takes almost no room, so one that evaporates slowly can pile up past a layer. A metal complex's saddle is raised as its reactants are, and any other by the mean of its two sides. There are no hydrogen bonds between unlike species, so NH3 and H2O are hindered too much. In 5678 of our rev-vdW-DF2 calculations of a fragment or a saddle in a layer of another, made after this rule was chosen, the mean rise was 0.52 eV, and 0.80 eV by this rule, whose mean error was 0.50 eV (77% of the rises' mean size). 40% of those layers were of O, CO, Cl or F, and 75% on pure metals. A full layer can jam, since a step's products need their whole size in it, which can give a false lack of growth. Growth can be very sensitive to those sizes: making one residue 7% smaller cut one cycle's a hundredfold, and giving fragments that differ only in H their own sizes, in place of one, moved some onsets by over 200 K, in several functionals alike. The model also assumes that H crowds only H, that bare metal atoms crowd only each other, that a co-reactant's own O, N, halogen, Si, B, Al or Zn species crowd only each other (but for O beside a halide or oxide precursor), and that all the rest crowd each other. In DFT's layers those groups do crowd each other. The assumption stands in for a real layer's defects and for reactions on top of it, so the groups' amounts can add up to more than a real face holds. One further run has a single group. Where a layer was calculated in two cells, and its lone fragment binds more strongly in the wider one than in the narrower, that gain is left out, as is any smaller repulsion."}, "checks_against_measurements": ["This model missed our pass mark against published processes (70% of each outcome right, and temperatures within 50 K, better than guessing their median and 75% in order). So did an earlier version, whose cases guided its changes. It ran at its own doses, on flat faces, and is fitted to no case, but wasn't built blind to any. Growth counted, self-limited or not, at any temperature that the paper tried, unless one foreign solid stayed favoured. The figures are rev-vdW-DF2's. Its new cases are too few for a pass. Of 6 processes that grew the metal, it grew it in 3, but all of those are just old cases with one more dose. In 6 that grew an oxide or a nitride, it grew no metal, but nothing else either. For 7 precursors, its temperatures of decomposition were a mean 219 K from the published ones (42% of the absolute temperature; +162 K with its sign), or 120 K (23%; +40 K) if their carbon can become graphite, against 85 K for guessing their median. Many of the published ones are only upper bounds, and one is disputed. On the old cases, which are no test of the changes, it grew the metal in 19 of the 24 that did (RPBE in 4, and rev-vdW-DF2 in 2 if every adsorbate crowds every other), and wrongly in 3 of the 11 that didn't. It was off by 78 K (16%; +58 K) in 18 lowest reported temperatures of growth, against 47 K for guessing, and by 267 K (50%; +255 K) in 8 of decomposition, or 126 K (24%; +37 K) with graphite, against 86 K. Temperatures outside 50 to 650 °C count as those ends, and without graphite 9 of the 15 precursors didn't decompose below 650 °C. Most of the processes that grew the metal burn the ligands of Ru, Rh or Ir, and none confirms the model's growth from a chloride, or of a silicide or an aluminide.", "Against the tabulated enthalpies of 26 whole reactions of 12 precursors (halides, carbonyls and RuO₄), for each molecule of precursor, the mean absolute error was 1.57 eV (47% of the mean size) in rev-vdW-DF2, 1.59 (47%) in r²SCAN+rVV10, 1.94 (57%) in optB88-vdW and 1.76 (52%) in RPBE. Every one was too far uphill in every method, so the methods' spread doesn't show this error. VASP repeated three of them in all but RPBE, and was a further 0.05 to 0.36 eV uphill (2% to 13% of the error). In rev-vdW-DF2, 93 differences between them of over 0.3 eV (5.1 on average) were 15% off, and 95% had the right sign. So rev-vdW-DF2 missed our pass mark (0.5 eV and 15%). For 3 that burn two precursors' ligands, the mean absolute error was 5.53 eV (8.9% of the mean size) in rev-vdW-DF2, 4.46 (7.1%) in r²SCAN+rVV10, 5.67 (9.1%) in optB88-vdW and 4.88 (7.8%) in RPBE. So rev-vdW-DF2 missed our pass mark (the same).", "Against 15 barriers of small molecules on Ru, Rh, Ir and NiAl, derived from measurements (three are those of functionals that match molecular beams, one of them RPBE), the mean absolute error was 0.41 eV (46% of the mean size) in rev-vdW-DF2, 0.50 (55%) in r²SCAN+rVV10, 0.35 (39%) in optB88-vdW and 0.16 (18%) in RPBE. On average rev-vdW-DF2 put the 7 from the gas 0.56 eV (77%) too low, the 5 splittings on the surface 0.29 eV (31%) too low and the 3 recombinations 0.28 eV (22%) too high. In rev-vdW-DF2, 29 differences between them of over 0.2 eV (0.87 on average) were 58% off, and 86% had the right sign. So rev-vdW-DF2 missed our pass mark (0.2 eV and 25%, with differences under 50% off and 85% right in sign). RPBE met it. Trends between faces are barely tested. No measured case had a halogen, a precursor or a large ligand, or was on Mo or a silicide.", "Against 9 binding energies of H, O and small molecules on Ru, Rh and Ir, derived from measurements, the mean absolute error was 0.33 eV (29% of the mean size) in rev-vdW-DF2, 0.49 (43%) in r²SCAN+rVV10, 0.33 (29%) in optB88-vdW and 0.29 (25%) in RPBE. In rev-vdW-DF2, all of them were too strong. RPBE's error is mostly that of NH₃ and two alkanes, which it binds too weakly or not at all. In rev-vdW-DF2, 7 differences between them of over 0.2 eV (0.61 on average) were 25% off, and 100% had the right sign. So rev-vdW-DF2 missed our pass mark (0.2 eV and 25%, with differences under 50% off and 85% right in sign). Trends between faces are barely tested. No measured case had a halogen, a precursor or a large ligand, or was on Mo or a compound."], "this_network": {"fragments": 70, "steps": {"with a saddle": 101, "with an estimated top": 1}, "layers": 16}, "how_steps_are_given": "Each functional's list is the reaction energy and the barrier (electronic, in eV), and log10 of the rate constant per second at 200, 300 and 400 °C. All are for the bare face, and count from reactants that lie apart, so crowding changes them. A rate is the constant times each reactant's coverage, and a landing's is for one site at its dose's pressure. The bonds and the prefactor are rev-vdW-DF2's, and the prefactor goes with the electronic barrier at 300 °C. The lists of fastest steps rank only scissions, chosen transfers and desorption, and not additions or most other reverse steps, which may be faster.", "cycle": {"simulation": "rev-vdW-DF2's at 175 °C", "outcome": "growth, off the film's composition, with solid C favoured; the deposit rises steeply with a longer dose of Ni(iPr-amd)2, to several layers", "its last cycle's balance for each Ni atom, to two figures, without traces but with side reactions, which an endless supply of gas can make huge": "Ni(iPr-amd)2(g) + 2 SiH4(g) → NiSi2(s) + 2 CH3CH(CH3)NC(CH3)NC(CH3)CH3(g) + 5 H2(g)", "route": "One closed route along that cycle's net flows, for one unit of NiSi2. Others run beside it, so its net reaction needn't be the balance.", "net": {"reaction": "Ni(iPr-amd)2(g) + 2 SiH4(g) → NiSi2(s) + 2 CH3CH(CH3)NC(CH3)NC(CH3)CH3(g) + 5 H2(g)", "electronic energy, and free energy at 200, 300 and 400 °C with each gas at 1 bar, in eV": {"rev-vdW-DF2": [-0.64, -3.7, -4.25, -4.8], "r²SCAN+rVV10": [-0.38, -3.44, -3.98, -4.54], "optB88-vdW": [-0.24, -3.29, -3.84, -4.39], "RPBE": [-0.87, -3.93, -4.47, -5.02]}, "agreement": "The functionals agree on the sign at 300 °C, where they differ by up to 0.63 eV, or 15% of its mean size.", "by_other_methods": {"about": "Enthalpy at 298 K, partly from measurement. The gases and the solid's free atoms are in each method, in Gaussians, with rev-vdW-DF2's vibrations. The atoms condense by their elements' measured enthalpies of sublimation (CRC Handbook, 2000), and a compound forms from its elements in rev-vdW-DF2. It has no spin–orbit coupling, whose lowering of a heavy atom would put deposition further downhill. No rate or simulation uses it. Against the tabulated enthalpies of 12 reductions of gaseous halides and oxides by H₂, the mean absolute error was 0.46 eV (20% of the mean size) in ωB97M-V, 0.55 (23%) in ωB97M(2) and 0.35 (15%) in CCSD(T). So ωB97M-V missed our pass mark (0.5 eV and 15%). On the 26 reactions by which the slabs' methods were checked, the mean absolute error was 0.72 eV (21% of the mean size) in ωB97M-V, 0.85 (25%) in ωB97M(2) and 0.32 (9.4%) in CCSD(T). On the 3 that burn ligands, the mean absolute error was 1.68 eV (2.7% of the mean size) in ωB97M-V, 1.68 (2.7%) in ωB97M(2) and 0.32 (2.1%) in CCSD(T) (on the 1 that gave a value). No scored case had Rh or Ir. The double hybrid ωB97M(2) can break down on Ni and Co complexes: it gives 4.0 eV for Ni(CO)4 → Ni + 4 CO, over twice CCSD(T)'s 1.9. No scored case had Co.", "enthalpy_at_25_°C_eV": {"ωB97M-V": -0.77, "ωB97M(2)": -0.52}}}, "doses": [{"dose": "Ni(iPr-amd)2", "sum": "Ni(iPr-amd)2(g) + 2 Si* → NiSi2(s) + 2 CH3CH(CH3)NC(CH3)NC(CH3)CH3(g) + H2(g)", "steps": [{"step": "Ni(iPr-amd)2(g) → Ni(iPr-amd)2*", "rev-vdW-DF2": [-3.2, 0.0, 3.6, 3.6, 3.6], "r²SCAN+rVV10": [-3.63, 0.0, 3.6, 3.6, 3.6], "optB88-vdW": [-3.41, 0.0, 3.6, 3.6, 3.6], "RPBE": [0.15, 0.15, -7.3, -6.9, -6.6]}, {"step": "Ni(iPr-amd)2* → Ni(iPr-amd)* + iPr-amd*", "note": "Its top is the highest of several saddles.", "rev-vdW-DF2": [-1.84, 7.5, 8.6, 9.4], "r²SCAN+rVV10": [-1.83, 0.83, 5.0, 6.5, 7.6], "optB88-vdW": [-1.7, 7.5, 8.6, 9.3], "RPBE": [-1.78, 9.9, 10.5, 11.0], "bonds_at_the_saddle": "Ni–N 3.41 Å", "log10_prefactor": 13.8}, {"step": "Ni(iPr-amd)* → Ni(CH3CH(CH3)NC(CH3)NC(CH3)CH3)* + H*", "rev-vdW-DF2": [0.1, 0.62, 8.6, 9.6, 10.2], "r²SCAN+rVV10": [0.09, 0.62, 8.6, 9.5, 10.2], "optB88-vdW": [0.21, 0.74, 7.3, 8.5, 9.3], "RPBE": [-0.22, 0.25, 12.5, 12.8, 13.0], "bonds_at_the_saddle": "C–H 1.55 Å", "log10_prefactor": 15.0}, {"step": "Ni(CH3CH(CH3)NC(CH3)NC(CH3)CH3)* → Ni* + CH3CH(CH3)NC(CH3)NC(CH3)CH3*", "rev-vdW-DF2": [0.13, 0.27, 9.4, 10.0, 10.3], "r²SCAN+rVV10": [0.21, 0.33, 8.8, 9.4, 9.8], "optB88-vdW": [0.09, 0.23, 9.8, 10.3, 10.6], "RPBE": [0.13, 0.35, 8.5, 9.2, 9.7], "bonds_at_the_saddle": "Ni–N 2.71 Å", "log10_prefactor": 12.3}, {"step": "iPr-amd* → CH3CH(CH3)NC(CH3)NC(CH3)CH3* + H*", "rev-vdW-DF2": [0.19, 0.95, 4.9, 6.4, 7.4], "r²SCAN+rVV10": [0.11, 0.83, 6.1, 7.4, 8.3], "optB88-vdW": [0.34, 1.12, 3.0, 4.9, 6.1], "RPBE": [0.17, 0.93, 5.0, 6.5, 7.5], "bonds_at_the_saddle": "C–H 1.49 Å", "log10_prefactor": 14.7}, {"step": "CH3CH(CH3)NC(CH3)NC(CH3)CH3* → CH3CH(CH3)NC(CH3)NC(CH3)CH3(g)", "times": "2", "rev-vdW-DF2": [2.45, 2.45, -5.5, -1.1, 2.0], "r²SCAN+rVV10": [2.8, 2.8, -9.2, -4.1, -0.6], "optB88-vdW": [2.47, 2.47, -5.7, -1.2, 1.9], "RPBE": [0.6, 0.6, 13.0, 13.1, 13.1], "log10_prefactor": 20.5}, {"step": "2 H* → H2*", "rev-vdW-DF2": [-0.04, 0.4, 9.3, 10.1, 10.7], "r²SCAN+rVV10": [-0.05, 9.7, 10.4, 10.9], "optB88-vdW": [-0.09, 0.4, 9.4, 10.2, 10.7], "RPBE": [-0.01, 0.47, 8.7, 9.6, 10.2], "bonds_at_the_saddle": "H–H 1.59 Å", "log10_prefactor": 13.7}, {"step": "H2* → H2(g)", "rev-vdW-DF2": [0.58, 0.58, 9.0, 9.9, 10.6], "r²SCAN+rVV10": [0.73, 0.73, 7.4, 8.6, 9.5], "optB88-vdW": [0.52, 0.52, 9.7, 10.5, 11.1], "RPBE": [11.2, 11.7, 12.1], "log10_prefactor": 15.0}, {"step": "Ni* → Ni(s)", "reaction_energy_eV": {"rev-vdW-DF2": -0.06, "r²SCAN+rVV10": -0.2, "optB88-vdW": -0.02, "RPBE": 0.08}}, {"step": "1/2 Ni(s) + Si* → 1/2 NiSi2(s)", "times": "2", "reaction_energy_eV": {"rev-vdW-DF2": -0.05, "r²SCAN+rVV10": -0.16, "optB88-vdW": -0.03, "RPBE": 0.04}}]}, {"dose": "SiH4", "sum": "2 SiH4(g) → 4 H2(g) + 2 Si*", "steps": [{"step": "SiH4(g) → SiH4*", "times": "2", "rev-vdW-DF2": [-1.7, 0.0, 5.2, 5.1, 5.1], "r²SCAN+rVV10": [-2.01, 0.0, 5.2, 5.1, 5.1], "optB88-vdW": [-1.55, 0.0, 5.2, 5.1, 5.1], "RPBE": [-1.1, 0.0, 5.2, 5.1, 5.1]}, {"step": "SiH4* → SiH3* + H*", "times": "2", "rev-vdW-DF2": [-0.44, 0.1, 12.1, 12.2, 12.3], "r²SCAN+rVV10": [-0.53, 0.15, 11.6, 11.8, 12.0], "optB88-vdW": [-0.3, 0.09, 12.2, 12.3, 12.4], "RPBE": [-0.38, 0.02, 13.0, 13.0, 13.0], "bonds_at_the_saddle": "Si–H 2.10 Å", "log10_prefactor": 13.1}, {"step": "SiH3* → SiH2* + H*", "times": "2", "rev-vdW-DF2": [9.9, 10.5, 11.0], "r²SCAN+rVV10": [0.43, 0.43, 9.4, 10.1, 10.7], "optB88-vdW": [0.39, 0.41, 9.6, 10.3, 10.8], "RPBE": [0.35, 9.9, 10.5, 11.0], "bonds_at_the_saddle": "Si–H 2.37 Å", "log10_prefactor": 13.8}, {"step": "SiH2* → SiH* + H*", "times": "2", "rev-vdW-DF2": [0.03, 0.34, 10.3, 10.8, 11.2], "r²SCAN+rVV10": [0.02, 0.41, 9.5, 10.2, 10.7], "optB88-vdW": [0.06, 9.9, 10.5, 10.9], "RPBE": [-0.06, 0.3, 10.6, 11.1, 11.5], "bonds_at_the_saddle": "Si–H 2.30 Å", "log10_prefactor": 13.8}, {"step": "SiH* → Si* + H*", "times": "2", "rev-vdW-DF2": [-0.02, 0.22, 11.4, 11.7, 12.0], "r²SCAN+rVV10": [0.17, 0.29, 10.7, 11.1, 11.5], "optB88-vdW": [0.01, 0.29, 10.7, 11.2, 11.5], "RPBE": [-0.05, 9.9, 10.5, 10.9], "bonds_at_the_saddle": "Si–H 1.91 Å", "log10_prefactor": 13.7}, {"step": "2 H* → H2*", "times": "4", "values": "as above"}, {"step": "H2* → H2(g)", "times": "4", "values": "as above"}]}]}, "competing_reactions": {"fastest_steps_of_each_reactant_and_ligand": {"Ni(iPr-amd)2*": [{"step": "Ni(iPr-amd)2* → Ni(iPr-amd)* + iPr-amd*", "values": "as above"}, {"step": "Ni(iPr-amd)2* → Ni(CH3CH(CH3)NC(CH3)NC(CH3)CH3)(iPr-amd)* + H*", "rev-vdW-DF2": [-0.75, 0.9, 4.4, 5.8, 6.9], "r²SCAN+rVV10": [-0.74, 0.92, 4.2, 5.7, 6.7], "optB88-vdW": [-0.54, 0.97, 3.7, 5.2, 6.3], "RPBE": [-0.34, 1.11, 2.2, 4.0, 5.3], "bonds_at_the_saddle": "C–H 1.70 Å", "log10_prefactor": 13.7}, {"step": "Ni(iPr-amd)2* + H* → Ni(iPr-amd)* + HiPr-amd*", "note": "Its top isn't a converged saddle, but is held where a learned potential's was.", "rev-vdW-DF2": [-1.86, 0.6, 2.9, 4.6], "r²SCAN+rVV10": [-1.86, 1.45, -0.6, 1.9, 3.7], "optB88-vdW": [-1.7, 1.45, -0.6, 1.9, 3.7], "RPBE": [-1.98, 1.58, -2.0, 0.7, 2.7], "log10_prefactor": 14.6}, {"step": "Ni(iPr-amd)2* → Ni(iPr-amd)2(g)", "rev-vdW-DF2": [3.2, 3.2, -11.6, -5.8, -1.7], "r²SCAN+rVV10": [3.63, 3.63, -16.3, -9.6, -5.0], "optB88-vdW": [3.41, 3.41, -13.9, -7.7, -3.3], "RPBE": [-0.15, 0.0, 13.0, 13.1, 13.1], "log10_prefactor": 22.3}], "SiH4*": [{"step": "SiH4* → SiH3* + H*", "values": "as above"}, {"step": "SiH4* → SiH4(g)", "rev-vdW-DF2": [1.7, 1.7, -2.0, 1.0, 3.2], "r²SCAN+rVV10": [2.01, 2.01, -5.3, -1.7, 0.8], "optB88-vdW": [1.55, 1.55, -0.4, 2.4, 4.3], "RPBE": [1.1, 1.1, 4.4, 6.3, 7.6], "log10_prefactor": 16.0}], "iPr-amd*": [{"step": "iPr-amd* → CH3CH(CH3)NC(CH3)NC(CH3)CH3* + H*", "values": "as above"}]}, "the_precursor_alone": {"about": "One dose and purge of the precursor on the clean face at 400 °C, in rev-vdW-DF2's simulation.", "gases_given_off_less_taken_up_per_nm2": {"CH3CH(CH3)NC(CH3)NC(CH3)CH3(g)": 1300, "H2(g)": 760, "Ni(iPr-amd)2(g)": -680, "C2H2(g)": 51, "HCN(g)": 37, "CH2CNH(g)": 0.39, "CH3C(CH2)NC(CH3)NC(CH3)CH3(g)": 0.051}, "left_on_each_nm2": {"C2*": 4.9, "Ni*": 3.9}, "one_of_its_routes": "Ni(iPr-amd)2(g) → Ni(s) + 2 CH3CH(CH3)NC(CH3)NC(CH3)CH3(g) + H2(g)", "steps": [{"step": "Ni(iPr-amd)2(g) → Ni(iPr-amd)2*", "values": "as above"}, {"step": "Ni(iPr-amd)2* → Ni(iPr-amd)* + iPr-amd*", "values": "as above"}, {"step": "Ni(iPr-amd)* → Ni(CH3CH(CH3)NC(CH3)NC(CH3)CH3)* + H*", "times": "2", "values": "as above"}, {"step": "Ni(CH3CH(CH3)NC(CH3)NC(CH3)CH3)* → Ni* + CH3CH(CH3)NC(CH3)NC(CH3)CH3*", "times": "2", "values": "as above"}, {"step": "Ni* + iPr-amd* → Ni(iPr-amd)*", "rev-vdW-DF2": [-0.05, 0.47, 7.7, 8.5, 9.2], "r²SCAN+rVV10": [-0.2, 0.39, 8.6, 9.3, 9.8], "optB88-vdW": [0.04, 0.56, 6.8, 7.8, 8.5], "RPBE": [0.25, 0.45, 8.0, 8.8, 9.4], "bonds_at_the_saddle": "Ni–N 2.84 Å", "log10_prefactor": 12.7}, {"step": "CH3CH(CH3)NC(CH3)NC(CH3)CH3* → CH3CH(CH3)NC(CH3)NC(CH3)CH3(g)", "times": "2", "values": "as above"}, {"step": "2 H* → H2*", "values": "as above"}, {"step": "H2* → H2(g)", "values": "as above"}, {"step": "Ni* → Ni(s)", "values": "as above"}]}, "by_thermodynamics": {"about": "Each reactant's most favourable overall reaction by itself or with the film, whatever its rate, among the calculated solids and this network's gases, by rev-vdW-DF2's free energy at 300 °C.", "Ni(iPr-amd)2": {"reaction": "15 Ni2Si(s) + Ni(iPr-amd)2(g) → Ni31Si12(s) + Si3N4(s) + 15/2 C(s) + 17/2 CH4(g)", "electronic energy, and free energy at 200, 300 and 400 °C with each gas at 1 bar, in eV": {"rev-vdW-DF2": [-9.05, -14.15, -15.05, -15.93], "r²SCAN+rVV10": [-9.67, -14.78, -15.68, -16.55], "optB88-vdW": [-9.97, -15.07, -15.97, -16.85], "RPBE": [-8.46, -13.56, -14.46, -15.34]}, "agreement": "The functionals agree on the sign at 300 °C, where they differ by up to 1.51 eV, or 10% of its mean size."}, "SiH4": {"reaction": "Ni2Si(s) + SiH4(g) → 2 NiSi(s) + 2 H2(g)", "electronic energy, and free energy at 200, 300 and 400 °C with each gas at 1 bar, in eV": {"rev-vdW-DF2": [-0.6, -1.09, -1.18, -1.27], "r²SCAN+rVV10": [-0.51, -1.0, -1.09, -1.19], "optB88-vdW": [-0.48, -0.97, -1.06, -1.16], "RPBE": [-0.32, -0.81, -0.9, -0.99]}, "agreement": "The functionals agree on the sign at 300 °C, where they differ by up to 0.28 eV, or 26% of its mean size."}}, "decomposition_in_the_gas": {"method": "Single points in Gaussian bases in our DFT code, on PBE0-D3(BJ) structures, for the single steps that a search with the learned potential OrbMol-v2 found likeliest. Saddles have transition-state theory's rates, and bonds that break without one a ceiling, from rejoining at every collision. The rates are for 10 Pa of the vapour in 100 Pa of N2, and are forward ones alone, so less is lost where the products rejoin. Surfaces, chains and routes of several steps aren't counted, and can be far faster. Against 5 measured rates of silanes' and aluminium alkyls' eliminations at high pressure, the rates were off by a mean factor of 18.1 in ωB97M-V, 19.8 in PBE0-D3(BJ) and 86.0 in r²SCAN-D4. As free-energy barriers, in ωB97M-V, 8 differences between them of over 0.2 eV (0.68 on average) were 29% off, and 100% had the right sign. So ωB97M-V missed our pass mark (tenfold, with differences under 50% off and 85% right in sign). No transition metal's rate was checked, nor the slowing at low pressure. These rates aren't in the simulation.", "Ni(iPr-amd)2": {"no_result": "It isn't given here."}, "SiH4": {"fastest_at_400_°C": "SiH4 → SiH2 + H2", "doubts": ["This molecule is one of the check's. At 837 °C and high pressure, ωB97M-V's rate for single molecules is 7.4 times too slow."], "log10 of the calculated channels' forward rate per second at 200, 300 and 400 °C": {"ωB97M-V": [-13.9, -9.4, -6.3], "PBE0-D3(BJ)": [-14.8, -10.2, -6.9], "r²SCAN-D4": [-15.2, -10.5, -7.2], "ωB97M(2)": [-14.9, -10.2, -7.0], "CCSD(T)": [-14.4, -9.8, -6.7]}}}}, "simulated_growth": {"about": "Simulated every 25 °C. Growth is the metal's atoms a nm² in the last cycle, and counts from 0.15. It's unlimited, as in chemical vapour deposition, if it's over 30 or if a dose of the precursor by itself still deposits over a quarter as much after 200 to 1,900 s of it, on the shared steps, which lack any traps or routes that this cycle's add. That deposit may then still be changing, by tenfold or more. What one reactant deposits otherwise is named at about that share, and etching is a net loss of the metal. Such rates assume an endless supply of gas. Self-limited growth needn't be saturated, since the cycle may clear the residues that stop a reactant by itself. A window is where growth is self-limited, the metal's share of the deposit is within 9 at.% of the film's, the precursor doesn't go on depositing with its residues, and no foreign solid is named. One is named only if it's favoured at the end of every dose (in unlimited growth, of the precursor's), among the elements and the incomplete set of compounds, nearly all binary, that were calculated. The face also has to hold over one atom a nm² of each of its foreign elements, even if only in whole ligands, so a solid may be favoured within a window too. Of several, the one that gains most for each of its atoms is named, though another may be more stable. Wherever growth passed those tests as self-limited, up to five cycles were also run with the precursor's dose 100 times as long, and likewise with that of any co-reactant with Al or Zn. The precursor's part of a deposit is its metal, and that co-reactant's is all the rest. Unless that part was then under 4.5 atoms a nm², or under 7.5 times the usual growth, whole runs followed with the dose 10 and 100 times as long, and one that swings gives its mean. A rise from one length to the next is steep if each usual dose's length adds over 0.15 atoms a nm², and over a quarter of the usual growth. Growth doesn't count as self-limited where that part passes 45 atoms a nm² (80 for the precursor on a metal, with a co-reactant of Si or B, or with one of Al or Zn where the precursor alone deposits under 0.15) with or after a steep rise, even if it then levels off. Where the hundredfold dose gave under 45, but over 13.5 and over 22.5 times the usual growth, a dose 1,000 times as long was run too, which counts only if its own rise is steep. All those runs start from the clean face, which a longer dose can poison sooner, so a rise can be missed. The amounts are given up to 400 °C, and not for the further runs. All four functionals put every checked deposition from a halide, a carbonyl or RuO4 too far uphill, by about half of its enthalpy's mean size, so a lack of growth, or etching, may be false even where they agree.", "doubt": "Any metal from the precursor by itself grows at this compound face's rates, though it would soon cover the face, so such growth may be false. The precursor's carbon has no sink in the model's main runs, so any that stays shuts the face, and limits the growth by assumption. A lack of deposition by the precursor alone, or a window's upper end, is therefore no sign that it's stable. In the other limit, if its carbon can also become graphite with no barrier, which may be too easy, the precursor alone first goes on depositing at 200 °C in rev-vdW-DF2. Only bare C atoms and chains become graphite, so any other fragments can jam the face, and delay that by over 100 K. In rev-vdW-DF2 at 75 to 150 and 250 to 300 °C a dose converts or removes nearly all of the main solid in the one layer within reach, so with a deeper reach it might go on. Near or below the simulated amounts of Si*, DFT's layers rebuild the face or react, so their saturation is unsure, and a real face may go on reacting.", "rev-vdW-DF2": {"outcomes": {"50 °C": "growth, off the film's composition, with solid C favoured; the deposit rises steeply with a longer dose of Ni(iPr-amd)2, to several layers", "75 °C": "unlimited growth, off the film's composition; a dose converts or removes nearly all of the main solid within reach, so the amounts may depend on that assumed depth", "100 to 150 °C": "unlimited growth, off the film's composition, with solid C favoured; a dose converts or removes nearly all of the main solid within reach, so the amounts may depend on that assumed depth", "175 °C": "growth, off the film's composition, with solid C favoured; the deposit rises steeply with a longer dose of Ni(iPr-amd)2, to several layers", "200 to 225 °C": "unlimited growth, off the film's composition, with solid C favoured; the precursor by itself deposits more if its residues can form Ni3C (which is unstable to its elements at 300 °C, and so stands for an impure film)", "250 to 300 °C": "unlimited growth, off the film's composition, with solid C favoured; a dose converts or removes nearly all of the main solid within reach, so the amounts may depend on that assumed depth", "325 to 375 °C": "unlimited growth, off the film's composition, with solid C favoured", "400 to 650 °C": "unlimited growth, off the film's composition, with solid C favoured; the precursor by itself deposits more if its residues can form Ni3C (which is unstable to its elements at 300 °C, and so stands for an impure film)"}, "°C": [100, 150, 200, 250, 300, 350, 400], "Ni in a cycle": [46, 32, 1.4, 29, 100, 170, 680], "Si in a cycle": [93, 63, 2.8, 59, 210, 350, 1400], "Ni from the precursor alone, with no sink for its carbon": [0.029, 0.029, 0.65, 10, 73, 220, 700], "the same if its residues can form solids": [0.029, 0.031, 0.86, 12, 66, 240, 880], "Ni from the precursor alone, if its residues can form solids, and its carbon graphite, with no barrier": [0.029, 0.032, 0.86, 12, 47, 230, 900], "atoms a nm² in a cycle with longer doses of Ni(iPr-amd)2": {"50 °C": {"times as long": [1, 10, 100], "Ni": [0.36, 110, 130], "Si": [0.72, 220, 260]}, "175 °C": {"times as long": [1, 10, 100], "Ni": [0.21, 54, 69], "Si": [0.41, 110, 140]}}, "still_changing_in_the_last_cycle": "50 and 200 °C", "C left in broken ligands by its first dose": [16, 15, 16, 15, 14, 9.9, 9.8]}, "r²SCAN+rVV10": {"outcomes": {"50 to 75 °C": "no growth of Ni2Si, with solid SiC favoured", "100 to 225 °C": "no growth of Ni2Si, with solid C favoured", "250 °C": "unlimited growth, off the film's composition, with solid C favoured", "275 to 650 °C": "unlimited growth, off the film's composition, with solid C favoured; the precursor by itself deposits more if its residues can form Ni3C (which is unstable to its elements at 300 °C, and so stands for an impure film)"}, "°C": [100, 150, 200, 250, 300, 350, 400], "Ni in a cycle": [0, 0, 0.01, 0.17, 2.5, 5.8, 18], "Si in a cycle": [0, 0, 0.02, 0.34, 4.9, 12, 36], "Ni from the precursor alone, with no sink for its carbon": [0, 0, 0, 0.086, 1.2, 5.8, 17], "the same if its residues can form solids": [0, 0, 0, 0.14, 1.5, 8.4, 22], "Ni from the precursor alone, if its residues can form solids, and its carbon graphite, with no barrier": [0, 0, 0, 0.13, 1.4, 7.8, 40], "C left in broken ligands by its first dose": [16, 16, 15, 15, 15, 12, 13], "at_225_°C_where_the_cycles_give_no_growth": {"left_on_each_nm2": {"Si*": 16, "CH2C(CH)NC(CH3)NC(CH2)CH2*": 1.9, "C2*": 0.098}, "most_limiting_step": "CH3CH(CH3)NC(CH3)NC(CH3)CH3* → CH3CH(CH3)NC(CH3)NC(CH3)CH3(g), in the dose and purge of Ni(iPr-amd)2. Its barrier on the bare face is 2.80 eV. Made ten times faster both ways, it raises the growth a few cycles later from 0.05 to 0.22, the most of 12 tried that pile up no residue. Over the last 20 of 200 more cycles the mean growth is 0.2 with that haste, and 0.05 without."}}, "optB88-vdW": {"outcomes": {"50 °C": "no growth of Ni2Si, with solid SiC favoured", "75 to 100 °C": "no growth of Ni2Si, with solid C favoured", "125 °C": "unlimited growth, off the film's composition, with solid C favoured", "150 to 275 °C": "unlimited growth, off the film's composition, with solid C favoured; a dose converts or removes nearly all of the main solid within reach, so the amounts may depend on that assumed depth", "300 to 650 °C": "unlimited growth, off the film's composition, with solid C favoured"}, "°C": [100, 150, 200, 250, 300, 350, 400], "Ni in a cycle": [0.075, 38, 77, 92, 130, 490, 2000], "Si in a cycle": [0.15, 75, 160, 180, 260, 980, 4000], "Ni from the precursor alone, with no sink for its carbon": [12, 4.7, 3.7, 28, 180, 510, 2000], "Ni from the precursor alone, if its residues can form solids, and its carbon graphite, with no barrier": [12, 4.7, 3.7, 28, 190, 500, 2100], "still_changing_in_the_last_cycle": "125 °C", "earlier_cycles_that_did_grow_where_the_last_doesn't,_if_ten_or_more": {"100 °C": 11}, "C left in broken ligands by its first dose": [18, 18, 18, 18, 18, 8.5, 7.9], "at_100_°C_where_the_cycles_give_no_growth": {"left_on_each_nm2": {"Si*": 15, "CH2C(CH2)NC(CH3)NC(CH2)CH2*": 1.8, "CH2C(CH)NC(CH3)NC(CH2)CH2*": 0.092}, "most_limiting_step": "iPr-amd* → CH3CH(CH3)NC(CH3)NC(CH3)CH3* + H*, in the dose and purge of Ni(iPr-amd)2. Its barrier on the bare face is 1.12 eV. Made ten times faster both ways, it raises the growth a few cycles later from 0.074 to 0.48, the most of 12 tried that pile up no residue. Over the last 20 of 200 more cycles the mean growth is 0.53 with that haste, and 0.068 without."}}, "RPBE": {"outcomes": {"50 to 650 °C": "no growth of Ni2Si"}, "°C": [100, 150, 200, 250, 300, 350, 400], "Ni in a cycle": [0, 0, 0, 0, 0, 0, 0], "Si in a cycle": [0, 0, 0, 0, 0, 0, 0], "Ni from the precursor alone, with no sink for its carbon": [0, 0, 0, 0, 0, 0, 0], "Ni from the precursor alone, if its residues can form solids, and its carbon graphite, with no barrier": [0, 0, 0, 0, 0, 0, 0], "C left in broken ligands by its first dose": [0, 0, 0, 0, 0, 0, 0], "at_400_°C_where_the_cycles_give_no_growth": {"left_on_each_nm2": {"Si*": 15}, "most_limiting_step": "Ni(iPr-amd)2* → Ni(iPr-amd)* + iPr-amd*, in the dose and purge of Ni(iPr-amd)2. Its barrier on the bare face is 0.37 eV. Made ten times faster both ways, it raises the growth a few cycles later from 5.3e-08 to 5e-07, the most of 10 tried that pile up no residue. Over the last 20 of 200 more cycles the mean growth is 5e-07 with that haste, and 5.3e-08 without."}}, "rev-vdW-DF2, if every adsorbate crowds every other": {"50 to 600 °C": "no growth of Ni2Si", "625 to 650 °C": "no growth of Ni2Si; the precursor by itself deposits more if its residues can form Ni3C (which is unstable to its elements at 300 °C, and so stands for an impure film)"}}, "one_simulated_cycle": {"about": "Cycle 100 of rev-vdW-DF2's simulation at 175 °C, on each nm². Only the largest amounts are given.", "doses": [{"dose": "Ni(iPr-amd)2", "gases_given_off_less_taken_up": {"CH3CH(CH3)NC(CH3)NC(CH3)CH3(g)": 0.41, "Ni(iPr-amd)2(g)": -0.21, "H2(g)": 0.17}, "left_after_its_purge": {"Si*": 15, "CH2C(CH)NC(CH3)NC(CH2)CH2*": 1.7, "CH2C(CH2)NC(CH3)NC(CH2)CH2*": 0.19}, "change_in_solids": {"NiSi2(s)": 0.2}}, {"dose": "SiH4", "gases_given_off_less_taken_up": {"H2(g)": 0.86, "SiH4(g)": -0.41}, "left_after_its_purge": {"Si*": 16, "CH2C(CH)NC(CH3)NC(CH2)CH2*": 1.8, "CH2C(CH2)NC(CH3)NC(CH2)CH2*": 0.12}, "change_in_solids": {}}]}, "simulated_window_up_to_400_°C": {"rev-vdW-DF2": "none", "r²SCAN+rVV10": "none", "optB88-vdW": "none", "RPBE": "none", "agreement": "No functional has one.", "rev-vdW-DF2, if every adsorbate crowds every other": "none"}}